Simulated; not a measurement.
{"formula": "PaSbSe4", "space_group": "C2/m", "property": "spin–orbit splittings at the band edges", "method": {"name": "r²SCAN with spin–orbit coupling", "program": "dft", "known_error": "In our tests on 11 semiconductors with no atom heavier than tellurium, r²SCAN's split-off energies were typically 5% under the measured ones (in Carrier and Wei, arXiv:cond-mat/0403409), while its gaps are usually too narrow, and its spin splittings have had only one test against measurement (Sakano et al., arXiv:1205.3005)."}, "notes": ["The bands, and so the gap, were made self-consistent with spin–orbit coupling, with no atom moved.", "The crystal has an inversion, which with time reversal keeps every level twofold, so no band's spins are split.", "Coordinates of k are in the reciprocal axes of the conventional cell.", "The remaining notes are on the crystal's structure and ground state.", "Few compounds of Pa have been made, so a missing competing phase is likelier than usual.", "Without spin–orbit coupling, a narrow gap in r²SCAN+rVV10 of a compound of Sb, Te, Hg or Tl can be too wide as well as too narrow.", "With spin–orbit coupling a gap in r²SCAN+rVV10 is usually too narrow, so it needn't be nearer the real one than the gap without."], "structure": {"cell": {"a": 14.096, "b": 4.125, "c": 7.1, "beta": 120.16}, "sites": [["Pa", "2a", 0, 0, 0], ["Sb", "2d", 0, 0.5, 0.5], ["Se", "4i", 0.1255, 0, 0.805], ["Se", "4i", 0.3747, 0, 0.7155]], "relaxed_in": "r²SCAN+rVV10", "starting_structure": "a calculated one from the Alexandria database"}, "values": {"r²SCAN_gap_without_the_coupling_eV": 0.93, "r²SCAN_gap_with_the_coupling_eV": 0.78, "valence_top_at": "zone-boundary point k = (0, 0, 0.5)", "conduction_bottom_at": "zone-boundary point k = (0.5, 0.5, −0.5)", "valence_spin_splitting_meV": 0, "valence_spin_splitting_coefficient_α_eV_Å": 0, "conduction_spin_splitting_meV": 0, "conduction_spin_splitting_coefficient_α_eV_Å": 0}, "ground_state": {"method": "r²SCAN+rVV10", "program": "dft", "energy_above_hull_meV_per_atom": 19, "magnetic_order": "none"}, "notes_on_the_results": {"notes": ["Without the coupling, neither edge is a threefold level that lies clear of the other bands, so no split-off energy is given."]}, "run_times": {"this_property": ["r²SCAN single point, 2 runs (6 atoms): 6 s (48 k-points) and 17 s (225 k-points) on 4 vCPUs (Intel Xeon).", "r²SCAN single point with band energies (6 atoms, 135 k-points, bands at 205 k-points): 7 s on 16 vCPUs (AMD EPYC).", "r²SCAN single point with band energies (6 atoms, 135 k-points, bands at 43 k-points): 18 s on 4 vCPUs (Intel Xeon).", "r²SCAN+SOC single point with band energies (6 atoms, 96 k-points, with a search for the band edges over many further k-points): 12 s on 16 vCPUs (AMD EPYC).", "Together these used 7.8 vCPU-minutes."]}}